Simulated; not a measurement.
{"formula": "Sr2GaSbO6", "space_group": "I4/m", "property": "surface energy and band edges", "of": {"face": "(1 0 0)", "termination": "2 O, with Sr2GaSbO2 at 1.19 Å beneath it as cut"}, "method": {"name": "r²SCAN on a slab, with HSE06 for the band edges that are marked so", "program": "dft", "known_error": "In our tests on ten faces, ionisation energies were on average 0.4 eV off in HSE06 and 0.8 in r²SCAN, and up to 1.1 and 1.7 too low (MgO), and seven faces' affinities 0.3 and 0.4 eV off on average, and up to 0.9 and 1.2; the surface energy is untested."}, "notes": ["The band edges are the crystal's own, and leave out the face's states in the gap.", "The cut breaks 27.2 Sr–O (2.77 to 2.99 Å), 4.5 Ga–O (1.98 Å) and 4.5 Sb–O (1.98 Å) bonds per nm², for the two new faces together.", "The slab is bare and stoichiometric. A learned potential (PET-OMat) chose its cut and starting positions, from which r²SCAN relaxed it, with its middle held. A reconstruction may have been missed.", "The values leave out spin–orbit coupling.", "The remaining notes are on the crystal's structure and ground state.", "The gap in r²SCAN is typically 20 to 30% too narrow, by our tests."], "caution": "Some of these results are doubtful; see the notes after them.", "values": {"surface_energy_J_per_m2": 1.42, "ionisation_energy_eV": 7.02, "electron_affinity_eV": 4.77, "ionisation_energy_hse06_eV": 7.79, "electron_affinity_hse06_eV": 4.56, "gap_at_face_eV": 1.42, "filled_surface_states_above_valence_top_eV": 0.72, "empty_surface_states_below_conduction_bottom_eV": 0.11, "tensile_surface_stress_averaged_over_directions_N_per_m": 0.5, "outer_atoms_move_out_from_slab_middle_A": {"O": -0.09}}, "structure": {"cell": {"a": 5.535, "c": 7.961}, "sites": [["Sr", "4d", 0, 0.5, 0.25], ["Ga", "2a", 0, 0, 0], ["Sb", "2b", 0, 0, 0.5], ["O", "4e", 0, 0, 0.2513], ["O", "8h", 0.2151, 0.2847, 0]], "relaxed_in": "r²SCAN", "starting_structure": "a calculated one from the Materials Project", "slab": {"atoms": 60, "thickness_A": 16.6, "surface_cell": {"a": 5.54, "b": 7.96, "gamma": 90.0}}}, "ground_state": {"method": "r²SCAN", "program": "dft", "energy_above_hull_meV_per_atom": 0, "magnetic_order": "none"}, "notes_on_the_results": {"notes": ["The surface stress isn't converged with thickness: a thinner slab gives 0.2 N/m."]}, "run_times": {"this_property": ["The learned potential PET-OMat, first guess at the structure, which DFT may not use (10 atoms): 8 s on 4 vCPUs (Intel Xeon).", "The learned potential PET-OMat, screening and relaxations of candidate slabs, 3 runs (at most 128 atoms): from 54 s (1 face) to 12 min (12 faces) on 16 vCPUs (AMD EPYC), summing to 14 min.", "r²SCAN relaxation in a fixed cell, 2 runs (9 k-points, cell with vacuum): 46 s (30 atoms, 5 steps) and 62 s (40 atoms, 8 steps) on 4 vCPUs (Intel Xeon).", "r²SCAN relaxation in a fixed cell (60 atoms, 6 k-points, cell with vacuum, 6 steps): 5 s on one H100 GPU.", "r²SCAN single point, 5 runs: from 7 s (10 atoms, 108 k-points) to 73 s (40 atoms, 12 k-points, cell with vacuum) on 4 vCPUs, summing to 2.4 min.", "r²SCAN single point (60 atoms, 12 k-points, cell with vacuum): 17 s on 16 vCPUs (AMD EPYC).", "r²SCAN relaxation in a fixed cell, 3 runs (cell with vacuum): from 23 s (50 atoms, 9 k-points, 7 steps) to 47 s (100 atoms, 6 k-points, 7 steps) on 16 vCPUs (AMD EPYC), summing to 1.7 min.", "r²SCAN single point, 5 runs (cell with vacuum): from 15 s (50 atoms, 16 k-points) to 57 s (100 atoms, 12 k-points) on 16 vCPUs (AMD EPYC), summing to 2.1 min.", "r²SCAN single point, 2 runs (cell with vacuum): 20 s (30 atoms, 9 k-points) and 31 s (40 atoms, 6 k-points) on 4 vCPUs (AMD EPYC).", "r²SCAN single point with band energies, 3 runs (cell with vacuum): from 32 s (50 atoms, 16 k-points, bands at 20 k-points) to 2.0 min (100 atoms, 12 k-points, bands at 22 k-points) on 16 vCPUs (AMD EPYC), summing to 3.5 min.", "r²SCAN single point with band energies (10 atoms, 4×4×4 k-mesh, bands at 1 k-point): 6 s on 4 vCPUs (AMD EPYC).", "HSE06 single point with band energies (10 atoms, 4×4×4 k-mesh, bands at 2 k-points): 12 s on 16 vCPUs (AMD EPYC).", "HSE06 single point, 3 runs (cell with vacuum): from 30 s (30 atoms, 9 k-points) to 2.7 min (60 atoms, 6 k-points) on 16 vCPUs (AMD EPYC), summing to 4.1 min.", "Together these used 7.3 vCPU-hours and 5 s of an H100.", "These runs were for 3 cuts of its faces together."]}}